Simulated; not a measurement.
{"formula": "Rb2Ba2UO6", "space_group": "C2/m", "property": "band gap", "method": {"name": "HSE06, without phonons or spin–orbit coupling, but for the values that name the coupling", "program": "dft", "known_error": "In our three tests on gaps that end in an empty f level, HSE06 without spin–orbit coupling lay 0 to 1.1 eV above the measured optical gap."}, "notes": ["The change that spin–orbit coupling makes to the gap is from HSE06 made self-consistent with it.", "Coordinates of k are in the reciprocal axes of the conventional cell."], "structure": {"cell": {"a": 6.713, "b": 11.151, "c": 6.854, "beta": 107.07}, "sites": [["Rb", "4g", 0, 0.1655, 0], ["Ba", "4h", 0, 0.3383, 0.5], ["U", "2c", 0, 0, 0.5], ["O", "4i", 0.2005, 0, 0.3177], ["O", "8j", 0.1838, 0.14, 0.6693]], "relaxed_in": "r²SCAN", "starting_structure": "a calculated one from the Alexandria database"}, "values": {"band_gap_eV": 4.13, "gap_type": "direct", "valence_top_at": "zone-boundary point k = (0, 1, 0)", "conduction_bottom_at": "zone-boundary point k = (0, 1, 0)", "least_direct_gap_eV": 4.13, "band_gap_with_spin_orbit_eV": 3.82, "least_direct_gap_with_spin_orbit_eV": 3.82}, "ground_state": {"method": "r²SCAN", "program": "dft", "energy_above_hull_meV_per_atom": 28, "band_gap_eV": 2.52, "band_gap_with_spin_orbit_eV": 2.22, "magnetic_order": "none"}, "run_times": {"this_property": ["HSE06 single point with band energies, 2 runs (11 atoms): 45 s (18 k-points, bands at 1 k-point) and 74 s (36 k-points, bands at 4 k-points) on 16 vCPUs (Intel Xeon).", "HSE06+SOC single point with band energies (11 atoms, 18 k-points, bands at 1 k-point): 3.5 min on 16 vCPUs (Intel Xeon).", "Together these used 87 vCPU-minutes."]}}